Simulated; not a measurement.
{"formula": "SrMgBe2H8", "space_group": "P-3", "property": "band gap", "method": {"name": "HSE06, without phonons or spin–orbit coupling, but for the values that name the coupling", "program": "dft", "known_error": "In our tests on crystals other than halides to which it gave 4 to 6 eV, HSE06 missed 14 measured band gaps by 0.4 eV on average, nearly always too narrow, and 28 edges of absorption by as much, either way."}, "notes": ["HSE06's band edges were sought on its k-mesh, at points where the ground state's bands lie at or near their edges, and where its own levels pointed to a narrower gap. So a place that symmetry doesn't fix is usually taken from those bands, and is only rough.", "Coordinates of k are in the reciprocal axes of the conventional cell."], "values": {"band_gap_eV": 5.34, "gap_type": "indirect", "valence_top_at": "near k = (0.02, 0.11, 0.05)", "conduction_bottom_at": "M", "least_direct_gap_eV": 5.79, "least_direct_gap_at": "near k = (0.27, −0.24, 0.25)", "band_gap_with_spin_orbit_eV": 5.34}, "structure": {"cell": {"a": 4.501, "c": 6.915}, "sites": [["Sr", "1a", 0, 0, 0], ["Mg", "1b", 0, 0, 0.5], ["Be", "2d", "1/3", "2/3", 0.2625], ["H", "2d", "1/3", "2/3", 0.0542], ["H", "6g", 0.0558, 0.3421, 0.3166]], "relaxed_in": "r²SCAN", "starting_structure": "a calculated one from the Alexandria database"}, "ground_state": {"method": "r²SCAN", "program": "dft", "energy_above_hull_meV_per_atom": 2, "band_gap_eV": 4.71, "magnetic_order": "none"}, "notes_on_the_results": {"notes": ["Spin–orbit coupling doesn't change the gap in r²SCAN on this structure, and so is taken not to change HSE06's."]}, "run_times": {"this_property": ["HSE06 single point with band energies (12 atoms, 48 k-points, bands at 4 k-points): 7 s on 16 vCPUs (AMD EPYC).", "r²SCAN+SOC single point with band energies (12 atoms, 81 k-points, with a search for the band edges over many further k-points): 6 s on 16 vCPUs (Intel Xeon).", "Together these used 3.5 vCPU-minutes.", "Of these, the runs added for a study of the band edges with spin–orbit coupling (methods run: r²SCAN+SOC) used 96 vCPU-seconds.", "A calculation may also rest on runs that weren't added for it."]}}